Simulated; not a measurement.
{"conductor": "Rh (fcc)", "boundary": "Σ7 (321)[-111] symmetric tilt boundary", "disorientation_deg": 38.2, "guest": "O", "series": ["The resistance that guests add to the Σ7 (321)[-111] symmetric tilt boundary of Rh (fcc)", "The resistance that O adds to conductors' grain boundaries"], "method": "Landauer transmission at zero bias between two semi-infinite perfect crystals, from plane-wave PAW DFT in our DFT code, in r²SCAN, PBEsol and LAK (the meta-GGA of Lebeda, Aschebrock and Kümmel), all on one structure. The junction's potential comes from a slab of 97 atoms, with about 15 Å or more of each crystal, k-points that span 38 Å or more, a Gaussian smearing of 0.1 eV and no search for lower electronic states. Each crystal's potential comes from a bulk run of its own. The plane waves fade out smoothly around 540 eV in r²SCAN, 510 eV in PBEsol and 570 eV in LAK. The conductance per area, G, is averaged over the electrons' energies at 300 K, with the atoms at rest, and is summed over 476 inequivalent k-points in r²SCAN, which the program refined. With G₁ and G₂ the perfect crystals' ballistic conductances, the specific resistance is 1/G − (1/G₁ + 1/G₂)/2, a formula that takes the arriving electrons' directions to be randomised. 1 fΩ m² is 10⁻¹⁵ Ω m². Those sizes and methods are of the cell with 3.7 guests per nm². The clean boundary has the same cutoffs, in its own repeat.", "structure_found_by": "The clean boundary is flat, ordered and at 0 K. 1,778 trials on interatomic potentials, ranked by the learned potential PET-MAD, proposed its forms. r²SCAN relaxed the best in a periodic bicrystal, whose boundaries are about 12 Å apart, and this is the lowest that ended soundly, or the simplest that ties with it. It was then set between two perfect crystals at r²SCAN's lattice, which were held at the offset of that bicrystal's grains, and r²SCAN relaxed the 19 Å between them again, in a slab with about 7 Å or more of each. At 1.23 guests per nm², a learned potential proposed the guest's sites, r²SCAN relaxed 6 of them, and the lowest sound one was taken. Each denser cell starts from that site in a smaller repeat, with no new search, so it needn't be the lowest form at its coverage, and whether it would form wasn't calculated. Every cell was relaxed as a bicrystal with guests at one of its two boundaries, whose grains could part and slide, and then between perfect crystals as the clean one was. The guests are an ordered array, and not a random one. The dilute guest had no moment over 0.1 μB, so no cell has spin.", "tests": "On 15 ordered grain boundaries in 11 conductors, 25 Å of each crystal in the slab changed the resistance by at most 0.5%. Relaxing a region about 10 Å thicker around each of those boundaries changed its resistance by at most 2%. As a second code, SIESTA with TBtrans repeated 200 of our smaller ordered boundaries in PBEsol, on the same structures and by the same formula. Of those, 95 had a guest, and 183 were drawn at random. It gave no result on 2 more. Our DFT code's whole resistance differed from SIESTA's by a median 1.3%, and by at most 20%. In seven null tests, in which the guest was the host's own atom in a shaken supercell, the resistance came within 1.5% of the clean boundary's, and our margin for a real change is twice that. Without the refined run, what the guests add in the main method moved by a median 0.2% of the clean boundary's resistance, and by at most 3%, in 51 cells of 19 cases. A null test at copper's coherent twin was then 3.6% off, so without that run the margin is 7% at a boundary that reflects under a tenth.", "lab_check": "We found no usable measurement of what a known amount of an impurity adds to a boundary's resistance. On elemental metals' clean boundaries this method missed its lab check, as in earlier studies, since real polycrystals resisted up to several times as much.", "the_dilute_site": {"about": "In r²SCAN, PBEsol and RPBE, on r²SCAN's structures, scaled to each method's lattice, at a fixed length and at 0 K. A negative energy favours the boundary over the guest's lowest site in the bulk. In 20 tests, twice the area moved such an energy by about 0.04 eV on average (3 to 6% of the mean size), and by 0.2 eV at most. The lab check above isn't of these energies.", "sort": "an added atom", "distance_from_the_boundary's_plane_A": 0.37, "segregation_energy_eV": {"r²SCAN": -1.0, "PBEsol": -1.22, "RPBE": -0.94}}, "by_coverage": [{"guests_per_nm2": 1.23, "guests'_spacing_along_their_rows_and_between_those_A": [8.5, 9.6], "doubts": ["Some of these results are doubtful; see the notes after them."], "results": {"r²SCAN": {"specific_resistance_fOhm_m2": 0.478, "conductance_per_fOhm_m2": 1.098, "perfect_crystal's_ballistic_conductance_per_fOhm_m2": 2.31, "percent_of_channels_reflected": 52.5, "program's_estimate_of_the_k_sum's_error_in_the_conductance_percent": 0.9}, "PBEsol": {"specific_resistance_fOhm_m2": 0.476, "conductance_per_fOhm_m2": 1.096, "perfect_crystal's_ballistic_conductance_per_fOhm_m2": 2.3, "percent_of_channels_reflected": 52.2, "program's_estimate_of_the_k_sum's_error_in_the_conductance_percent": 0.9}, "LAK": {"specific_resistance_fOhm_m2": 0.474, "conductance_per_fOhm_m2": 1.107, "perfect_crystal's_ballistic_conductance_per_fOhm_m2": 2.33, "percent_of_channels_reflected": 52.5, "program's_estimate_of_the_k_sum's_error_in_the_conductance_percent": 0.8}}, "clean_boundary's_specific_resistance_fOhm_m2": {"r²SCAN": 0.503, "PBEsol": 0.507, "LAK": 0.495}, "added_resistance_fOhm_m2": {"r²SCAN": -0.025, "PBEsol": -0.03, "LAK": -0.02}, "added_as_percent_of_the_clean": {"r²SCAN": -5, "PBEsol": -6, "LAK": -4}, "agreement": "All 3 methods with a value have it lower the resistance, by 4% to 6%.", "in_r²SCAN": {"guest's_neighbours_within_1.25_times_its_shortest_bonds_A": {"Rh": [2.03, 2.03, 2.12, 2.15, 2.17]}, "widening_over_the_clean_boundary_A": 0.06, "grains'_slide_from_the_start_A": 0.09, "largest_change_in_a_distance_under_3.5_A_from_the_start_A": 0.05, "guest's_Bader_charge_e": -0.9}, "notes_on_the_results": {"doubts": ["In r²SCAN and PBEsol and LAK this cell or the clean one lacks the second, refined self-consistent run, so their difference is less sure."]}}, {"guests_per_nm2": 3.7, "guests'_spacing_along_their_rows_and_between_those_A": [4.7, 5.8], "doubts": ["Some of these results are doubtful; see the notes after them."], "results": {"r²SCAN": {"specific_resistance_fOhm_m2": 0.444, "conductance_per_fOhm_m2": 1.14, "perfect_crystal's_ballistic_conductance_per_fOhm_m2": 2.31, "percent_of_channels_reflected": 50.7, "program's_estimate_of_the_k_sum's_error_in_the_conductance_percent": 0.8}, "PBEsol": {"specific_resistance_fOhm_m2": 0.44, "conductance_per_fOhm_m2": 1.142, "perfect_crystal's_ballistic_conductance_per_fOhm_m2": 2.29, "percent_of_channels_reflected": 50.2, "program's_estimate_of_the_k_sum's_error_in_the_conductance_percent": 0.8}, "LAK": {"specific_resistance_fOhm_m2": 0.448, "conductance_per_fOhm_m2": 1.139, "perfect_crystal's_ballistic_conductance_per_fOhm_m2": 2.33, "percent_of_channels_reflected": 51.0, "program's_estimate_of_the_k_sum's_error_in_the_conductance_percent": 0.8}}, "clean_boundary's_specific_resistance_fOhm_m2": {"r²SCAN": 0.503, "PBEsol": 0.507, "LAK": 0.495}, "added_resistance_fOhm_m2": {"r²SCAN": -0.059, "PBEsol": -0.067, "LAK": -0.047}, "added_as_percent_of_the_clean": {"r²SCAN": -12, "PBEsol": -13, "LAK": -9}, "agreement": "All 3 methods with a value have it lower the resistance, by 9% to 13%.", "in_r²SCAN": {"guest's_neighbours_within_1.25_times_its_shortest_bonds_A": {"Rh": [1.95, 1.99, 2.06, 2.11]}, "widening_over_the_clean_boundary_A": 0.27, "grains'_slide_from_the_start_A": 1.62, "largest_change_in_a_distance_under_3.5_A_from_the_start_A": 1.58, "guest's_Bader_charge_e": -0.86}, "notes_on_the_results": {"doubts": ["From its start at the searched site the grains slid by 1.6 Å, and neighbours' distances changed by up to 1.6 Å. So the boundary has changed its form, and the added resistance includes that.", "In r²SCAN and PBEsol and LAK this cell or the clean one lacks the second, refined self-consistent run, so their difference is less sure."]}}], "the_boundary": {"about": "In r²SCAN, for the clean boundary in the periodic bicrystal. A bond joins atoms within 3.24 Å. An atom is disturbed if its neighbours lie, as a root mean square, over a tenth of the shortest bond from their places in either grain.", "lattice_constants_A": [3.801, 3.801, 3.801], "energy_J_m2": 1.349, "excess_volume_A3_per_A2": 0.25, "repeat's_area_A2": 27.0, "the_boundary's_plane_is": "a glide plane", "disturbed_atoms_per_nm2": 37.0, "net_bonds_missing_per_nm2": 22.2, "shortest_distances_A": {"bicrystal": {"Rh–Rh": 2.48}, "bulk": {"Rh–Rh": 2.69}}}, "structure_at_3.7_guests_per_nm2": {"guest's_place_among_the_atoms_between_counted_from_0": 18, "repeat_in_the_plane_A": [[4.3886, 4.1051, 0.0], [-2.1943, 4.1051, 0.0]], "lower_crystal": {"fills_the_heights_below_A": 3.169, "vectors_A": [[-2.1943, 4.1051, 0.0], [-4.3886, -4.1051, 0.0], [0.0, -2.639, 0.5079]], "atoms_A": [["Rh", 0.532, 0.745, 6.47]]}, "atoms_between_A": [["Rh", 0.528, 4.27, 3.419], ["Rh", 0.522, 1.626, 3.943], ["Rh", 2.718, 7.204, 4.438], ["Rh", 2.714, 4.56, 4.941], ["Rh", 0.528, 6.038, 5.467], ["Rh", 0.522, 3.402, 5.945], ["Rh", 0.518, 0.746, 6.47], ["Rh", 2.725, 6.315, 6.978], ["Rh", 2.718, 3.668, 7.51], ["Rh", 0.535, 5.143, 8.009], ["Rh", 0.524, 2.513, 8.458], ["Rh", -1.666, 3.951, 9.009], ["Rh", 2.713, 5.457, 9.505], ["Rh", 2.714, 2.747, 10.05], ["Rh", 0.511, 4.223, 10.575], ["Rh", 0.522, 1.614, 10.871], ["Rh", -1.424, 3.147, 11.951], ["Rh", 2.698, 4.634, 12.053], ["O", 1.014, 6.859, 12.096], ["Rh", 0.457, 1.558, 13.258], ["Rh", 0.453, 4.175, 13.522], ["Rh", 2.65, 2.685, 14.083], ["Rh", 2.642, 5.39, 14.614], ["Rh", -1.734, 3.886, 15.111], ["Rh", 0.448, 2.451, 15.662], ["Rh", 0.462, 5.077, 16.111], ["Rh", 2.65, 3.608, 16.614], ["Rh", 2.648, 6.251, 17.148], ["Rh", 0.444, 0.683, 17.652], ["Rh", 0.449, 3.336, 18.17], ["Rh", 0.454, 5.973, 18.65], ["Rh", 2.639, 4.499, 19.183], ["Rh", 2.64, 7.143, 19.688], ["Rh", 0.445, 1.566, 20.181], ["Rh", 0.448, 4.207, 20.696], ["Rh", 2.635, 2.736, 21.198], ["Rh", 2.639, 5.378, 21.721]], "upper_crystal": {"fills_the_heights_above_A": 21.967, "vectors_A": [[2.1943, -4.1051, 0.0], [4.3886, 4.1051, 0.0], [0.0, 2.639, 0.5079]], "atoms_A": [["Rh", 0.447, 8.598, 19.173]]}}, "run_times": ["r²SCAN relaxation between two leads, in our DFT code (64 atoms): 12 s on one H200.", "r²SCAN relaxation of a bicrystal and its third vector, in our DFT code, 2 runs (144 to 145 atoms): 65 to 435 s each on 32 vCPUs (AMD EPYC, Intel Xeon).", "r²SCAN relaxation between two leads, in our DFT code, 2 runs (65 to 193 atoms): 178 to 426 s each on 32 vCPUs (AMD EPYC).", "r²SCAN transmission in our DFT code, 3 runs (96 to 289 atoms): 72 to 480 s each on one H100.", "PBEsol transmission in our DFT code, 3 runs (96 to 289 atoms): 66 to 426 s each on one H100.", "LAK transmission in our DFT code, 2 runs (97 to 289 atoms): 86 to 454 s each on one H100.", "LAK transmission in our DFT code (96 atoms): 832 s on 32 vCPUs (Intel Xeon).", "r²SCAN relaxation of a bicrystal and its third vector, in our DFT code, 2 runs (48 to 49 atoms): 48 to 223 s each on 16 vCPUs (Intel Xeon, Intel Xeon 6975P-C)."]}